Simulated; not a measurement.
{"formula": "PbAt2", "space_group": "P6_3mc", "property": "band gap", "method": {"name": "HSE06, without phonons or spin–orbit coupling, but for the values that name the coupling", "program": "dft", "known_error": "In our tests on ten halides of Tl or Pb, HSE06 without spin–orbit coupling missed the measured gap by 0.3 eV on average, either way."}, "notes": ["The change that spin–orbit coupling makes to the gap is from HSE06 made self-consistent with it.", "In our tests on five halides of Tl or Pb, HSE06's gap with the coupling was 0.4 to 1.0 eV narrower than the measured one.", "The remaining notes are on the crystal's structure and ground state.", "Nearly all the compounds of At from which the hull is built are copies of like elements' compounds, so a missing competing phase is likelier than usual.", "Spin–orbit coupling, left out unless a result names it, is strong in At. In our r²SCAN tests it raised four astatides' formation energies by 0.2 eV per At atom, lowered KAtF₄'s by as much, and narrowed the astatides' gaps by up to 0.9 eV.", "The ground state's two gaps alone don't show whether spin–orbit coupling has inverted the bands."], "caution": "Some of these results are doubtful; see the notes after them.", "structure": {"cell": {"a": 4.607, "c": 14.537}, "sites": [["Pb", "2b", "1/3", "2/3", 0], ["At", "2a", 0, 0, 0.1358], ["At", "2b", "1/3", "2/3", 0.3642]], "relaxed_in": "r²SCAN+rVV10", "starting_structure": "a guess, made by putting other elements into another crystal's structure, with its cell estimated from like compounds, by learned potentials and a fit to DFT's volumes"}, "values": {"band_gap_eV": 2.1, "gap_type": "direct", "valence_top_at": "Γ", "conduction_bottom_at": "Γ", "least_direct_gap_eV": 2.1, "band_gap_with_spin_orbit_eV": 0.75, "least_direct_gap_with_spin_orbit_eV": 0.75}, "ground_state": {"method": "r²SCAN+rVV10", "program": "dft", "energy_above_hull_meV_per_atom": 0, "band_gap_eV": 1.85, "band_gap_with_spin_orbit_eV": 0.61, "magnetic_order": "none"}, "notes_on_the_results": {"notes": ["In so narrow a gap the coupling may have inverted the bands, which this calculation doesn't check."]}, "run_times": {"this_property": ["HSE06 single point with band energies (6 atoms, 50 k-points, bands at 2 k-points): 2.1 min on 16 vCPUs (Intel Xeon).", "HSE06+SOC single point (6 atoms, 50 k-points): 6.3 min on 16 vCPUs (Intel Xeon).", "Together these used 2.2 vCPU-hours."]}}